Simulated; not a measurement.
{"what": "The least recoil energy that knocks Mg off a surface, as in sputtering and in the ion step of plasma atomic layer etching", "surface": "bare MgO(100)", "kick": "It's given to the Mg atom, 50° from the outward normal, towards one azimuth that was drawn at random from those with no atom straight ahead.", "series": "Other records change the material, its ending, the modifier, its coverage, the kicked atoms or the angle.", "method": "Born–Oppenheimer molecular dynamics in plane-wave PAW DFT, with r²SCAN in VASP, a cutoff of 400 eV and no dipole correction. It has Γ alone, Gaussian smearing of 0.08 eV, whose free energy it follows, and the PAW files Mg and O.", "search": "The kicked atoms are given one common velocity, and the rest start still, at 0 K. Velocity Verlet moves them on VASP's forces, with no thermostat and a time step that keeps each move under about 0.1 Å. As bonds stretch, the electrons are solved again from spin-polarised starts, and a lower state is taken. A trial near the threshold then goes back to about where that state became the lower. The energy that it still gains is added to the outward motion of the kicked atoms and their ligands. A trial ends once the leading atom has turned back, or has come clear, with whatever it carries, by 2.5 Å more than the covalent radii's sum and at least 4 Å, or by 0.8 Å less once it's over the whole slab and pulled by under 0.2 eV/Å. One that does neither in 1.6 ps or 700 steps, or that nears the slab's next image, counts as not leaving. One that is clear counts as leaving if it has energy to spare. That is its kinetic energy along the normal, less the binding that remains and the numerical drift of the total energy, of which a hot molecule, or one with atoms that weren't kicked, is charged only its rise's share. The binding comes from the slab and the fragment calculated apart, each neutral and as it stands. Kicks are tried until one that takes it off and one that doesn't lie within 6%. That assumes that a stronger kick never does less, which can fail where the atom runs into others or can take them with it. Where that seemed likely, a weaker kick was tried too.", "limits": "This is one site and one direction, and counts only the first flight. What leaves is taken to be neutral, and the electrons stay in their lowest state that was found. Their total spin is free to change, which a real flight may be too quick for, and would then cost more. There are no vibrations, which would spread the threshold, and no spin–orbit coupling, which would lower it for a heavy open-shell atom. It isn't the ion energy at which sputtering begins, since an ion passes on only part of its energy, and that has to be turned outwards.", "check_against_measurements": "Three thresholds in r²SCAN were checked against electron-beam damage. A threshold's largest part is the energy to free an atom, which was checked by 24 elements' cohesive energies, without zero-point or spin–orbit terms. In r²SCAN those are a mean of 0.36 eV (6%) off, and the differences between elements 0.51 eV (25%), of which 94% have the right sign. The three thresholds meet the marks that were set beforehand, and those differences miss theirs, of 20%. Neither check has a surface of this sort, so it's unchecked.", "slab": "Mg₄₈O₄₈, over 141 Å². The slab was cut from the bulk crystal, with 3 planes, of which the lowest is held. Its back is bare and relaxed. Its lattice is r²SCAN+rVV10's, from our DFT code. Its free atoms were relaxed in r²SCAN in VASP, to a largest force of 0.04 eV/Å.", "threshold_in_r²SCAN": {"eV": 17.7, "between_eV": [17.26, 18.21], "found": "as the middle of those two kicks, to within 2.7%", "the_Mg_leaves_just_above_it_as": "Mg", "ratio_to_the_frozen_removal_energy": 1.59}, "the_kicked_atoms": {"about": "In r²SCAN, before the kick. Bonds are judged by distance, up to 1.25 times the covalent radii's sum, but none is counted between a compound's cations, and only one for an H on a non-metal. Bader's charges scatter by about 0.1 e between like atoms.", "kicked_mass_Da": 24.3, "depth_of_the_Mg_under_the_highest_atom_Å": 0.04, "bonds_to_the_rest_Å": {"Mg–O": [2.08, 2.1, 2.1, 2.1, 2.1]}, "in_the_way": "Going straight, a kicked Mg would pass 1.98 Å from Mg 67. They're 2.97 Å apart at rest, and their covalent radii sum to 2.82. So it probably has to squeeze past, and the threshold may not be a measure of its bonds alone.", "Bader_charges_e": {"the_kicked_Mg": 1.67, "mean_of_the_atoms_that_hold_it": {"O": -1.67}}, "the_slab's_gap_on_these_k_points_eV": 4.14}, "frozen_removal_energy": {"about": "The energy to take the kicked atoms far away with every atom frozen, theirs and the slab's, as single points on the r²SCAN structure. The slab and the free atoms are each neutral, and each the lowest that a few starting spins led to. The other methods start from r²SCAN's electronic states, and only rVV10 has long-range dispersion. Nothing relaxes, so it's more than a desorption energy.", "eV": {"r²SCAN": 11.17, "r²SCAN+rVV10": 11.31, "PBEsol": 10.57, "RPBE": 9.47, "HSE06": 11.43}, "the_methods": "agree that it costs energy", "spread_eV": 1.96, "spread_%_of_r²SCAN's": 17.5, "moments_in_r²SCAN_μB": {"free Mg": 0, "the slab that is left": 2.0}}, "trials_in_r²SCAN": [{"kick_eV": 14.88, "outcome": "the Mg turned back", "after_fs": 172, "steps_calculated": 93, "highest_rise_Å": 3.3, "gained_by_changes_of_spin_state_eV": 0.03, "drift_of_the_total_energy_%_of_the_kick": 0.0}, {"kick_eV": 17.26, "outcome": "the Mg turned back", "after_fs": 195, "steps_calculated": 104, "highest_rise_Å": 3.64, "gained_by_changes_of_spin_state_eV": 0.1, "drift_of_the_total_energy_%_of_the_kick": 0.2}, {"kick_eV": 18.21, "outcome": "Mg leaves", "after_fs": 139, "steps_calculated": 85, "highest_rise_Å": 4.99, "kinetic_energy_along_the_normal_eV": 0.24, "binding_that_remains_eV": 0.11, "spare_eV": 0.0, "gained_by_changes_of_spin_state_eV": 0.07, "drift_of_the_total_energy_%_of_the_kick": 0.7}, {"kick_eV": 19.21, "outcome": "Mg leaves", "after_fs": 91, "steps_calculated": 75, "highest_rise_Å": 4.79, "kinetic_energy_along_the_normal_eV": 1.4, "binding_that_remains_eV": 0.18, "spare_eV": 1.12, "gained_by_changes_of_spin_state_eV": 0.08, "drift_of_the_total_energy_%_of_the_kick": 0.5}, {"kick_eV": 24.8, "outcome": "Mg leaves", "after_fs": 54, "steps_calculated": 71, "highest_rise_Å": 4.32, "kinetic_energy_along_the_normal_eV": 6.0, "binding_that_remains_eV": 0.13, "spare_eV": 5.84, "gained_by_changes_of_spin_state_eV": 0.07, "drift_of_the_total_energy_%_of_the_kick": 0.2}], "the_slowest_flight_that_left": {"about": "In r²SCAN, after the kick of 18.21 eV. The rise, the kinetic energy and the pull are along the normal, for the centre of mass of the kicked atoms with any ligands that hung on them, less any that have broken away. Their moment is that within the PAW spheres, which hold only part of it.", "columns": ["fs", "rise_Å", "kinetic_energy_eV", "the_cell's_potential_energy_eV", "pull_back_eV_per_Å", "moment_μB"], "rows": [[6.9, 0.52, 6.98, 2.73, 0.59, 0.0], [13.82, 1.04, 7.19, 5.31, -0.1, 0.0], [20.59, 1.55, 6.53, 6.77, 2.55, 0.0], [28.21, 2.06, 4.94, 8.64, 3.44, 0.07], [36.98, 2.56, 3.38, 10.58, 2.63, 0.16], [47.12, 3.03, 2.22, 11.98, 2.34, 0.19], [60.93, 3.53, 1.19, 13.18, 1.82, 0.16], [80.39, 4.03, 0.6, 13.72, 0.77, 0.1], [106.52, 4.51, 0.33, 14.41, 0.31, 0.08]], "hardest_pull_eV_per_Å": 3.44, "at_a_rise_of_Å": 2.06, "as_Mg_comes_clear": {"angle_from_the_normal_deg": 63, "kinetic_energy_of_its_sideways_motion_eV": 0.88, "kinetic_energy_of_the_slab_eV": 2.24, "largest_move_of_an_atom_of_the_slab_Å": 2.7}}, "least_energy_of_a_particle_that_could_give_the_kick": {"about": "By the kinematics of one elastic head-on collision, from the r²SCAN threshold. They hold only for one direct hit from behind the atom, as by an electron that has crossed a thin foil, and aren't thresholds for a plasma's ions.", "an_ion_eV": {"He": 36.5, "Ne": 17.9, "Ar": 18.9, "Kr": 25.4, "Xe": 33.6}, "an_electron_keV": 169.0}, "tests_of_the_method": {"The frozen removal energy in r²SCAN on a shifted 2×2 mesh": {"eV": 11.26, "difference_eV": 0.09, "difference_%": 0.8}}, "structure": {"about": "In Å, with atoms counted from 0.", "cell": [[11.866, 0.0, 0.0], [0.0, 11.866, 0.0], [0.0, 0.0, 18.2]], "symbols": ["Mg", "Mg", "Mg", "Mg", "Mg", "Mg", "Mg", "Mg", "Mg", "Mg", "Mg", "Mg", "Mg", "Mg", "Mg", "Mg", "O", "O", "O", "O", "O", "O", "O", "O", "O", "O", "O", "O", "O", "O", "O", "O", "Mg", "Mg", "Mg", "Mg", "Mg", "Mg", "Mg", "Mg", "Mg", "Mg", "Mg", "Mg", "Mg", "Mg", "Mg", "Mg", "O", "O", "O", "O", "O", "O", "O", "O", "O", "O", "O", "O", "O", "O", "O", "O", "Mg", "Mg", "Mg", "Mg", "Mg", "Mg", "Mg", "Mg", "Mg", "Mg", "Mg", "Mg", "Mg", "Mg", "Mg", "Mg", "O", "O", "O", "O", "O", "O", "O", "O", "O", "O", "O", "O", "O", "O", "O", "O"], "positions": [[11.847, 11.859, 2.04], [11.847, 2.96, 2.04], [11.847, 5.926, 2.04], [11.847, 8.892, 2.04], [2.948, 11.859, 2.04], [2.948, 2.96, 2.04], [2.948, 5.926, 2.04], [2.948, 8.892, 2.04], [5.915, 11.859, 2.04], [5.915, 2.96, 2.04], [5.915, 5.926, 2.04], [5.915, 8.892, 2.04], [8.881, 11.859, 2.04], [8.881, 2.96, 2.04], [8.881, 5.926, 2.04], [8.881, 8.892, 2.04], [1.464, 1.476, 2.0], [1.464, 4.442, 2.0], [1.464, 7.408, 2.0], [1.464, 10.375, 2.0], [4.431, 1.476, 2.0], [4.431, 4.442, 2.0], [4.431, 7.408, 2.0], [4.431, 10.375, 2.0], [7.397, 1.476, 2.0], [7.397, 4.442, 2.0], [7.397, 7.408, 2.0], [7.397, 10.375, 2.0], [10.364, 1.476, 2.0], [10.364, 4.442, 2.0], [10.364, 7.408, 2.0], [10.364, 10.375, 2.0], [1.465, 1.476, 4.121], [1.465, 4.442, 4.121], [1.465, 7.409, 4.121], [1.465, 10.375, 4.121], [4.431, 1.476, 4.121], [4.431, 4.442, 4.121], [4.431, 7.409, 4.121], [4.431, 10.375, 4.121], [7.397, 1.476, 4.121], [7.397, 4.442, 4.121], [7.397, 7.409, 4.121], [7.397, 10.375, 4.121], [10.364, 1.476, 4.121], [10.364, 4.442, 4.121], [10.364, 7.409, 4.121], [10.364, 10.375, 4.121], [11.847, 11.858, 4.121], [11.847, 2.959, 4.121], [11.847, 5.925, 4.121], [11.847, 8.892, 4.121], [2.948, 11.858, 4.121], [2.948, 2.959, 4.121], [2.948, 5.925, 4.121], [2.948, 8.892, 4.121], [5.914, 11.858, 4.121], [5.914, 2.959, 4.121], [5.914, 5.926, 4.121], [5.914, 8.892, 4.121], [8.881, 11.858, 4.121], [8.881, 2.959, 4.121], [8.881, 5.926, 4.121], [8.881, 8.892, 4.121], [11.847, 11.858, 6.2], [11.847, 2.959, 6.2], [11.847, 5.925, 6.2], [11.847, 8.892, 6.2], [2.948, 11.858, 6.2], [2.948, 2.959, 6.2], [2.948, 5.925, 6.2], [2.948, 8.892, 6.2], [5.914, 11.858, 6.2], [5.914, 2.959, 6.2], [5.914, 5.925, 6.2], [5.914, 8.892, 6.2], [8.881, 11.858, 6.2], [8.881, 2.959, 6.2], [8.881, 5.925, 6.2], [8.881, 8.892, 6.2], [1.465, 1.476, 6.241], [1.465, 4.442, 6.241], [1.465, 7.408, 6.242], [1.465, 10.375, 6.241], [4.431, 1.476, 6.242], [4.431, 4.442, 6.242], [4.431, 7.409, 6.241], [4.431, 10.375, 6.242], [7.397, 1.476, 6.242], [7.397, 4.442, 6.242], [7.398, 7.409, 6.242], [7.397, 10.375, 6.242], [10.364, 1.476, 6.242], [10.364, 4.442, 6.242], [10.364, 7.409, 6.242], [10.364, 10.375, 6.241]], "held_atoms": [0, 1, 2, 3, 4, 5, 6, 7, 8, 9, 10, 11, 12, 13, 14, 15, 16, 17, 18, 19, 20, 21, 22, 23, 24, 25, 26, 27, 28, 29, 30, 31], "kicked_atoms": [64], "direction_of_the_kick": [0.175, -0.746, 0.643], "moves_of_over_0.2_Å_by_the_end_of_the_trial_at_18.21_eV": {"Mg 46": [0.08, 0.08, 0.17], "O 63": [0.1, 0.03, 0.24], "Mg 64": [0.38, -5.32, 4.99], "Mg 67": [0.17, -0.19, 1.02], "Mg 68": [-0.01, -0.22, 0.31], "Mg 71": [0.23, -0.13, 0.2], "Mg 76": [-0.18, 0.15, -0.02], "Mg 79": [-0.17, -0.26, 0.36], "O 82": [0.08, -0.1, 0.4], "O 83": [0.27, -0.21, 0.59], "O 87": [0.16, -0.11, 0.05], "O 92": [-0.19, -0.07, 0.01], "O 94": [0.02, -0.21, 0.12], "O 95": [-0.18, -1.87, 1.94]}}, "run_times": ["r²SCAN relaxation in VASP (96 atoms): 260 s on 16 vCPUs (AMD EPYC).", "single point in VASP (r²SCAN), 7 runs (95 to 96 atoms): 130 to 2,447 s each on 16 vCPUs (AMD EPYC, Intel Xeon).", "single points of a free atom or molecule in VASP, in several spin states (r²SCAN) (1 atoms): 22 s on 16 vCPUs (AMD EPYC).", "a leg of a r²SCAN trajectory in VASP, 15 runs (96 atoms): 1,758 to 5,337 s each on 16 vCPUs (AMD EPYC, Intel Xeon).", "single points in VASP (r²SCAN, r²SCAN+rVV10, PBEsol, RPBE), 2 runs (95 to 96 atoms): 174 to 339 s each on 16 vCPUs (AMD EPYC, Intel Xeon).", "single points of a free atom or molecule in VASP, in several spin states (r²SCAN, r²SCAN+rVV10, PBEsol, RPBE) (1 atoms): 121 s on 16 vCPUs (Intel Xeon).", "r²SCAN single point in VASP, with Bader's charges by critic2 (96 atoms): 119 s on 16 vCPUs (AMD EPYC).", "single points in VASP (r²SCAN, HSE06), 2 runs (95 to 96 atoms): 314 to 1,285 s each on 16 vCPUs (AMD EPYC).", "single points of a free atom or molecule in VASP, in several spin states (r²SCAN, HSE06) (1 atoms): 31 s on 16 vCPUs (AMD EPYC)."]}